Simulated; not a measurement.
{"material": "amorphous SiO₂/largely crystalline HfO₂ with an oxide layer of 75% Ba and 25% Ge", "family": "dipole layers between amorphous silica and largely crystalline hafnia", "design": {"dopant": "Ba", "codopant": "Ge", "share": 25}, "added_cations_1e14_per_cm2": {"Ba": 5.44, "Ge": 1.81}, "method": "Learned potentials made this structure. NEP89 quenched the two films, and PET-MAD relaxed them, and then, with every mass set to 25 u, melted the middle of the stack at 5000 K, held it at 3200 K for 4.5 ps, cooled it to 1400 K in 9 ps and then to 100 K, and relaxed it. r²SCAN at 500 eV (PAW, Γ point, dipole correction) then relaxed it for up to 12 steps, towards 0.12 eV/Å. Atoms tagged 0 stayed where the potentials put them, and those tagged 2 moved as one body. The undoped stacks' and crystalline oxides' values were calculated beforehand in the DFT code, with the same PAW files. A threshold shift is the vacuum step of a blank, which is the same stack with a layer of HfO₂, less this stack's.", "check_against_measurements": "This method missed its check: for six elements, differences between mean shifts were 0.32 V off, where 0.25 was allowed and predicting no change gives 0.44. That supports a large change's direction, and not its size. The other quantities are unchecked. No measured shift was compared for Ba. No measured shift was compared for Ge.", "limits": "There is no silicon channel, gate metal or fixed charge, and the layer was put at the interface by hand. The potentials have no explicit long-range electrostatics. PET-MAD's energies favour large dipoles more than r²SCAN's do, so it probably exaggerates differences between layers. The slab's free faces can set its gap. The melt's height is fixed by an assumed volume for each oxide, which the added thickness mostly repeats.", "note": "This is one small glass. Its step scatters from glass to glass by 0.6 to 1.2 V, depending on the layer, so only the mean of many is a prediction. A state's shares are as the DFT code divides it among the atoms, and another division would give other shares.", "zero_of_the_shifts": "The blank only adds HfO₂ to HfO₂, which should shift nothing, yet its vacuum step lies 0.26 ± 0.05 V from that of the stack with no layer, for an unknown cause. So the zero of these shifts is unsure by about that much, and those from the blank were mostly more negative than the measured ones.", "threshold_shift_of_all_cells_V": {"mean": -1.152, "standard_error": 0.093, "cells": 126, "mean_from_the_stack_with_no_layer": -0.889}, "r2SCAN": {"vacuum_step_hafnia_less_silica_eV": 0.794, "slab_gap_eV": 3.269, "highest_filled_state_shares": {"O": 0.96, "Si": 0.0, "Hf": 0.03, "Ba": 0.0, "Ge": 0.0}, "lowest_empty_state_shares": {"O": 0.69, "Si": 0.22, "Hf": 0.0, "Ba": 0.09, "Ge": 0.0}, "threshold_shift_V": -2.419, "largest_force_left_eV_per_angstrom": 0.119, "dopants": {"Ba": {"effective_coordination_number": 4.24, "oxygen_bond_angstrom": 2.646, "share_of_its_oxygens_on_Si": 0.44, "share_of_its_oxygens_on_Hf": 0.56}, "Ge": {"effective_coordination_number": 4.12, "oxygen_bond_angstrom": 1.781, "share_of_its_oxygens_on_Si": 0.38, "share_of_its_oxygens_on_Hf": 0.5}}, "Si_O_Si_bridges": 45, "oxygens_on_one_Si": 7, "O_O_bonds": 0}, "structure_from_the_learned_potentials": {"cell_angstrom": [10.5, 10.5, 30.0], "elements": "O Si O O O O O O O O O O O Si Si Si O O Si Si O O O O Si Si O Si Si O Si O Si O O O O Si O Si Si O O O Si O O O O O Si O O O O O O O Si O Si O Si O O Si Si Si Si O O O O Hf O O O Hf O O O Hf O O Hf O O Hf Hf O O Hf O O O O Hf O O O O Hf Hf O Hf O Hf Hf O Hf O O O Hf O O Hf O O Hf O O O Hf Hf O Hf O O O O Hf Hf O O Hf O O O O O Hf O O Ba Ba Ba Ba O O Ge Ba O O O O O Ge Ba O O O", "tags": "100110001110111100110010000011100110110001111101011010011110000111001100121121222111221122211111122121222221211212221121221121112212211221112221111111111111111111", "positions_angstrom": [[4.23, 0.624, 13.511], [8.002, 7.991, 6.315], [7.133, 3.147, 7.686], [8.036, 6.478, 9.709], [10.331, 3.373, 10.486], [8.863, 3.274, 5.778], [6.727, 7.056, 5.929], [1.797, 2.548, 8.765], [10.195, 7.5, 12.358], [3.207, 7.476, 10.609], [1.196, 5.909, 10.865], [3.029, 1.208, 6.851], [0.223, 2.11, 12.728], [5.834, 0.732, 13.937], [9.831, 3.317, 12.026], [5.322, 6.805, 13.926], [7.755, 9.486, 5.654], [6.931, 1.698, 5.429], [5.082, 4.621, 11.772], [3.36, 0.254, 12.223], [6.109, 5.636, 8.061], [7.339, 0.576, 7.79], [8.247, 3.024, 12.18], [2.779, 5.827, 8.667], [5.842, 5.8, 6.474], [6.678, 1.872, 8.557], [9.803, 2.257, 8.234], [6.895, 0.259, 6.231], [4.595, 8.197, 11.131], [1.656, 6.227, 13.551], [0.587, 6.118, 12.399], [10.271, 7.116, 8.446], [10.006, 3.238, 6.916], [10.079, 10.197, 12.322], [5.518, 3.083, 11.928], [5.298, 10.439, 6.233], [6.123, 5.202, 10.699], [6.904, 2.242, 11.678], [10.113, 4.796, 7.361], [2.876, 5.554, 7.067], [8.895, 7.682, 9.105], [7.101, 1.969, 10.096], [6.684, 0.896, 12.519], [4.877, 7.746, 12.654], [9.394, 8.827, 11.826], [2.491, 1.521, 11.667], [8.03, 8.326, 7.9], [3.604, 4.86, 11.112], [1.516, 6.285, 6.482], [6.214, 9.751, 14.51], [0.881, 0.742, 11.939], [4.183, 9.732, 8.399], [6.085, 1.933, 14.913], [0.881, 2.665, 6.266], [4.234, 6.1, 6.344], [9.381, 8.766, 10.19], [4.592, 6.881, 15.337], [4.216, 9.788, 11.189], [2.7, 5.942, 10.302], [3.01, 3.944, 6.874], [10.464, 6.344, 7.023], [6.355, 4.455, 5.659], [4.367, 0.51, 7.437], [10.176, 4.758, 12.668], [0.487, 0.835, 10.272], [6.435, 6.275, 9.55], [2.219, 2.569, 7.185], [7.271, 3.165, 6.073], [0.357, 2.253, 9.467], [5.694, 7.662, 10.042], [9.401, 7.14, 6.016], [5.075, 1.674, 8.339], [3.625, 9.15, 16.756], [9.202, 9.953, 24.143], [7.438, 9.831, 20.229], [0.519, 7.158, 20.812], [5.702, 8.49, 22.749], [9.235, 5.902, 20.376], [2.202, 0.712, 22.563], [2.203, 3.238, 22.751], [7.452, 0.747, 24.518], [0.856, 5.67, 17.144], [5.988, 1.355, 18.819], [2.786, 5.53, 16.596], [7.451, 7.371, 23.039], [3.95, 5.997, 24.51], [7.376, 7.045, 20.924], [3.755, 7.229, 17.265], [2.202, 9.955, 24.144], [3.953, 8.805, 24.57], [9.2, 0.707, 22.56], [5.764, 0.366, 20.497], [9.555, 9.989, 18.497], [7.611, 4.711, 20.064], [0.382, 9.755, 20.676], [10.309, 4.876, 18.662], [7.247, 2.941, 19.12], [3.952, 0.747, 24.514], [2.202, 8.488, 22.752], [5.285, 4.03, 19.318], [5.703, 5.964, 22.558], [2.108, 5.875, 20.475], [3.952, 2.122, 23.043], [9.202, 3.233, 22.754], [5.702, 4.706, 24.139], [7.449, 3.557, 24.569], [3.95, 7.373, 23.041], [0.566, 3.166, 19.583], [7.451, 8.805, 24.566], [2.799, 0.459, 17.303], [3.931, 2.006, 20.742], [0.453, 3.554, 24.569], [0.433, 4.571, 20.996], [5.703, 9.956, 24.143], [9.204, 8.484, 22.751], [0.449, 5.995, 24.519], [9.173, 0.438, 20.324], [3.97, 6.604, 20.886], [9.205, 5.957, 22.558], [2.161, 0.28, 20.458], [2.196, 5.961, 22.56], [3.952, 3.556, 24.569], [5.366, 6.84, 18.422], [0.344, 8.464, 18.959], [0.451, 7.368, 23.044], [0.408, 7.576, 16.922], [5.825, 5.962, 20.26], [1.939, 9.726, 18.648], [0.452, 8.804, 24.571], [7.451, 5.998, 24.51], [7.455, 1.84, 20.954], [2.202, 4.705, 24.142], [7.451, 2.12, 23.044], [2.148, 6.918, 18.711], [7.571, 3.352, 17.257], [0.452, 2.119, 23.043], [5.702, 3.239, 22.749], [1.511, 0.772, 15.954], [6.905, 7.057, 14.24], [0.456, 1.772, 21.008], [5.704, 0.713, 22.562], [9.202, 4.704, 24.143], [0.45, 0.745, 24.515], [1.959, 1.686, 18.949], [5.527, 3.99, 16.171], [0.95, 8.823, 14.812], [1.957, 9.315, 9.038], [2.167, 3.809, 14.445], [9.174, 7.285, 18.978], [0.331, 4.197, 15.937], [3.846, 2.929, 19.194], [9.414, 1.941, 16.276], [8.828, 9.078, 15.211], [5.124, 5.265, 13.279], [4.0, 9.926, 20.415], [7.895, 8.764, 12.39], [3.868, 2.33, 17.508], [7.572, 8.703, 14.127], [7.473, 8.7, 17.772], [1.93, 9.96, 12.513], [2.518, 4.143, 19.423], [9.282, 2.174, 19.06]]}, "structure_after_r2SCAN": {"cell_angstrom": [10.5, 10.5, 30.0], "elements": "O Si O O O O O O O O O O O Si Si Si O O Si Si O O O O Si Si O Si Si O Si O Si O O O O Si O Si Si O O O Si O O O O O Si O O O O O O O Si O Si O Si O O Si Si Si Si O O O O Hf O O O Hf O O O Hf O O Hf O O Hf Hf O O Hf O O O O Hf O O O O Hf Hf O Hf O Hf Hf O Hf O O O Hf O O Hf O O Hf O O O Hf Hf O Hf O O O O Hf Hf O O Hf O O O O O Hf O O Ba Ba Ba Ba O O Ge Ba O O O O O Ge Ba O O O", "tags": "100110001110111100110010000011100110110001111101011010011110000111001100121121222111221122211111122121222221211212221121221121112212211221112221111111111111111111", "positions_angstrom": [[4.258, 0.476, 13.538], [8.002, 7.991, 6.315], [7.133, 3.147, 7.686], [8.034, 6.475, 9.706], [10.269, 3.229, 10.508], [8.863, 3.274, 5.778], [6.727, 7.056, 5.929], [1.797, 2.548, 8.765], [10.298, 7.378, 12.227], [3.158, 7.285, 10.736], [1.16, 5.651, 10.75], [3.029, 1.208, 6.851], [0.214, 1.99, 12.716], [5.907, 0.488, 13.81], [9.766, 3.174, 12.048], [5.348, 6.424, 13.937], [7.755, 9.486, 5.654], [6.931, 1.698, 5.429], [5.124, 4.377, 11.633], [3.334, 0.086, 12.291], [6.109, 5.636, 8.061], [7.339, 0.576, 7.79], [8.204, 2.8, 12.234], [2.779, 5.827, 8.667], [5.842, 5.8, 6.474], [6.678, 1.872, 8.557], [9.803, 2.257, 8.234], [6.895, 0.259, 6.231], [4.55, 7.979, 11.281], [1.709, 5.94, 13.354], [0.564, 5.918, 12.279], [10.271, 7.116, 8.446], [10.006, 3.238, 6.916], [10.036, 10.104, 12.291], [5.481, 2.822, 11.784], [5.298, 10.439, 6.233], [6.194, 4.96, 10.585], [6.901, 2.021, 11.638], [10.113, 4.796, 7.361], [2.876, 5.554, 7.067], [8.895, 7.682, 9.105], [7.195, 1.9, 10.055], [6.637, 0.594, 12.314], [4.814, 7.491, 12.786], [9.418, 8.701, 11.813], [2.502, 1.38, 11.733], [8.03, 8.326, 7.9], [3.642, 4.659, 10.992], [1.516, 6.285, 6.482], [6.212, 9.502, 14.385], [0.866, 0.616, 11.946], [4.183, 9.732, 8.399], [6.365, 1.709, 14.67], [0.881, 2.665, 6.266], [4.234, 6.1, 6.344], [9.388, 8.756, 10.175], [4.631, 6.193, 15.326], [4.171, 9.569, 11.283], [2.693, 5.777, 10.298], [3.01, 3.944, 6.874], [10.464, 6.344, 7.023], [6.355, 4.455, 5.659], [4.367, 0.51, 7.437], [10.033, 4.67, 12.583], [0.541, 0.751, 10.25], [6.448, 6.177, 9.576], [2.219, 2.569, 7.185], [7.271, 3.165, 6.073], [0.362, 2.177, 9.466], [5.637, 7.476, 10.164], [9.401, 7.14, 6.016], [5.075, 1.674, 8.339], [3.58, 8.366, 16.583], [9.21, 8.923, 23.981], [7.422, 8.842, 20.079], [0.496, 6.165, 20.673], [5.71, 7.459, 22.588], [9.237, 4.894, 20.206], [2.21, -0.318, 22.401], [2.211, 2.207, 22.589], [7.46, -0.284, 24.357], [0.77, 4.871, 16.964], [6.001, 0.42, 18.659], [2.736, 4.79, 16.432], [7.459, 6.34, 22.877], [3.958, 4.967, 24.349], [7.408, 6.057, 20.722], [3.67, 6.466, 17.211], [2.21, 8.924, 23.982], [3.961, 7.775, 24.409], [9.208, -0.324, 22.398], [5.771, -0.605, 20.328], [9.528, 8.975, 18.426], [7.615, 3.706, 19.983], [0.416, 8.764, 20.564], [10.323, 3.789, 18.374], [7.294, 1.968, 18.991], [3.96, -0.283, 24.352], [2.21, 7.457, 22.59], [5.305, 3.086, 19.201], [5.711, 4.933, 22.396], [2.109, 4.913, 20.331], [3.96, 1.092, 22.882], [9.21, 2.202, 22.593], [5.71, 3.676, 23.978], [7.457, 2.526, 24.408], [3.958, 6.343, 22.879], [0.578, 2.18, 19.407], [7.459, 7.774, 24.404], [2.79, -0.33, 17.166], [3.975, 1.023, 20.606], [0.461, 2.524, 24.408], [0.408, 3.597, 20.78], [5.711, 8.925, 23.981], [9.212, 7.454, 22.59], [0.457, 4.965, 24.358], [9.176, -0.54, 20.191], [3.969, 5.635, 20.735], [9.213, 4.926, 22.397], [2.185, -0.701, 20.308], [2.204, 4.931, 22.399], [3.96, 2.526, 24.407], [5.294, 5.9, 18.274], [0.363, 7.527, 18.874], [0.459, 6.337, 22.883], [0.428, 6.784, 16.722], [5.826, 4.984, 20.139], [1.889, 8.845, 18.455], [0.46, 7.773, 24.409], [7.459, 4.968, 24.349], [7.478, 0.833, 20.797], [2.21, 3.675, 23.981], [7.459, 1.089, 22.883], [2.096, 6.036, 18.601], [7.574, 2.617, 17.19], [0.46, 1.088, 22.882], [5.71, 2.209, 22.587], [1.48, 0.069, 15.873], [6.902, 6.806, 14.25], [0.455, 0.778, 20.828], [5.712, -0.317, 22.4], [9.21, 3.674, 23.981], [0.458, -0.286, 24.353], [2.058, 0.777, 18.85], [5.483, 3.407, 16.302], [0.968, 8.257, 14.805], [2.025, 9.154, 9.17], [2.31, 3.518, 14.158], [9.275, 6.205, 18.717], [0.309, 3.64, 15.516], [3.868, 1.982, 19.077], [9.358, 1.415, 15.947], [8.853, 8.786, 15.139], [5.222, 4.98, 13.126], [4.008, 8.942, 20.183], [7.929, 8.494, 12.353], [3.906, 1.471, 17.359], [7.572, 8.439, 14.087], [7.512, 7.71, 17.69], [1.885, 9.819, 12.529], [2.55, 3.203, 19.3], [9.286, 1.178, 18.879]]}, "run_times": ["melt and quench of 2 cells with the learned potential PET-MAD, 64 runs (162 atoms): 2,371 to 5,927 s each on 4 vCPUs (AMD EPYC, Intel Xeon).", "r²SCAN relaxation, 126 runs (162 atoms): 121 to 983 s each on 16 vCPUs (AMD EPYC, Intel Xeon).", "HSE06 single point, 4 runs (162 atoms): 377 to 1,024 s each on 16 vCPUs (AMD EPYC, Intel Xeon).", "r²SCAN relaxation (162 atoms): 635 s on 16 vCPUs (AMD EPYC)."]}